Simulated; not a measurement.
{"formula": "ScMn4Pd15", "space_group": "P4/mmm", "property": "electric field gradients and quadrupole couplings", "method": {"name": "r²SCAN", "program": "our DFT code", "known_error": "In our tests on 74 crystals, none a known magnet or with a U, 83 quadrupole couplings lay typically 10% from the measured ones, but small ones can be far off, and in four salts with nearly degenerate d orbitals Fe's Mössbauer splittings were mostly 1.6 to 3 times too large."}, "notes": ["The gradients are for atoms at rest. Vzz is the tensor's principal value of largest size. A coupling is the size of eQVzz/h, for the isotope's tabulated quadrupole moment Q (Stone, IAEA, INDC(NDS)-0833, 2021). A site's number counts its element's sites in the structure's order.", "The gradients are those of the magnetic state, whose order, uneven filling of the orbitals or slight distortion can give a site a gradient or an asymmetry that the structure's symmetry forbids. Where it makes a site's atoms differ, the largest is given. An NQR line leaves out the hyperfine field of that order, which would split it.", "The remaining notes are on the crystal's structure and ground state.", "r²SCAN can give a metal moments that are too large, or that the real one lacks, and can choose the wrong order."], "caution": "Some of these results are doubtful; see the notes after them.", "structure": {"cell": {"a": 3.919, "c": 19.568}, "sites": [["Sc", "1a", 0, 0, 0], ["Mn", "2g", 0, 0, 0.2031], ["Mn", "2g", 0, 0, 0.4007], ["Pd", "1c", 0.5, 0.5, 0], ["Pd", "2e", 0, 0.5, 0.5], ["Pd", "2h", 0.5, 0.5, 0.2023], ["Pd", "2h", 0.5, 0.5, 0.4011], ["Pd", "4i", 0, 0.5, 0.1029], ["Pd", "4i", 0, 0.5, 0.3019]], "relaxed_in": "r²SCAN", "starting_structure": "a guess, made by putting other elements into another crystal's structure, and relaxing or resizing it with learned potentials"}, "values": {"sites": {"Sc": {"Vzz_1e21_V_per_m2": -0.12, "asymmetry": 0.0, "Vzz_axis": "along c", "isotope": "45Sc", "quadrupole_coupling_size_MHz": 0.651, "highest_NQR_line_MHz": 0.14}, "Mn1": {"Vzz_1e21_V_per_m2": 0.01}, "Mn2": {"Vzz_1e21_V_per_m2": null}, "Pd1": {"Vzz_1e21_V_per_m2": -9.49, "asymmetry": 0.0, "isotope": "105Pd", "quadrupole_coupling_size_MHz": 151, "highest_NQR_line_MHz": 45.4}, "Pd2": {"Vzz_1e21_V_per_m2": -2.55, "asymmetry": 0.54, "isotope": "105Pd", "quadrupole_coupling_size_MHz": 40.6, "highest_NQR_line_MHz": 11.6}, "Pd3": {"Vzz_1e21_V_per_m2": -2.24, "asymmetry": 0.0, "isotope": "105Pd", "quadrupole_coupling_size_MHz": 35.7, "highest_NQR_line_MHz": 10.7}, "Pd4": {"Vzz_1e21_V_per_m2": -1.93, "asymmetry": 0.0, "isotope": "105Pd", "quadrupole_coupling_size_MHz": 30.9, "highest_NQR_line_MHz": 9.26}, "Pd5": {"Vzz_1e21_V_per_m2": -5.27, "asymmetry": 0.04, "isotope": "105Pd", "quadrupole_coupling_size_MHz": 84.1, "highest_NQR_line_MHz": 25.2}, "Pd6": {"Vzz_1e21_V_per_m2": -2.37, "asymmetry": 0.27, "isotope": "105Pd", "quadrupole_coupling_size_MHz": 37.9, "highest_NQR_line_MHz": 11.2}}}, "ground_state": {"method": "r²SCAN", "program": "our DFT code", "energy_above_hull_meV_per_atom": 5, "magnetic_order": "antiferromagnetic"}, "notes_on_the_results": {"notes": ["In 10²¹ V/m², Vzz comes out as −0.13 (asymmetry 0.00) at Mn2. That isn't given as a value, since it changes much with the k-points.", "The gradient at Pd1, Pd2, Pd3, Pd4, Pd5 and Pd6 is what is left of large parts that cancel. In our repeats of gradients over 0.3 × 10²¹ V/m² that passed our other checks, our DFT code's and VASP's sizes differed by over a quarter at 3 of 36 sites of Pd and 12 of 55 of Pt.", "At Mn1, Pd1, Pd2, Pd3, Pd4, Pd5 and Pd6, a coarser mesh of k-points may change the gradient by up to a quarter, or by 0.04 × 10²¹ V/m² where it is small.", "At Mn1 the asymmetry comes out as 0.00, and 55Mn's coupling and highest NQR line as 0.111 and 0.033 MHz. Only Vzz is given as a value, and it shows only that the gradient is near zero, since in a metal so small a one may be mostly the k-mesh's noise."]}, "run_times": {"this_property": ["Our DFT code, r²SCAN single point with electric field gradients, 2 runs (40 atoms, spin-polarised): 2.1 min (128 k-points) and 3.5 min (196 k-points) on 16 vCPUs (Intel Xeon)."]}}